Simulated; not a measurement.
{"formula": "CaAgAuSi2", "space_group": "I-4m2", "property": "orbital make-up of the electronic states", "method": {"name": "r²SCAN, with Löwdin's projections of the states", "program": "our DFT code", "known_error": "In our tests on 61 crystals, our DFT code and VASP agreed within 0.05 eV on a centre and 1 point on a share nine times in ten, but another choice of orbitals often changes a share by 10 to 60% of itself, and typically moves a centre by 0.1 eV, or by 0.3 for an early metal's d and 0.7 for a metal's p."}, "notes": ["Our DFT code projects the states on free atoms' orbitals, made orthogonal by Löwdin's method, and our own script averages over energy, so counts and shares are approximate.", "A shell's centre is the mean energy of the middle 80% of its filled states, over all its element's atoms, and its marks are the means around their 10% and 90% points. Its count includes its share of the bonds, so a formally empty shell has one too.", "Energies are from the Fermi level, and states are counted down to −12 eV, or −17 for Si 3p. A shell may have gaps between its marks, so its centre is a mean and needn't be a level. Weight in a distant band can pull a mark far out, and the centre too.", "Densities of states are of both spins, and are converged to about 5%, except beside narrow peaks and in dips. Those at the Fermi level are averaged over about 0.1 eV, so beside a steep edge they take in its tail.", "The rest of the states lies in shells that aren't named, such as most elements' outer s, or in no orbital, as between the atoms. Most metals' empty p shells aren't projected on, so their neighbours' counts and shares take in part of that weight.", "The empty d shell of Ca is projected on for the shares, and not for the counts.", "The d shell of Ca is wide enough to take in part of the neighbours' states, so its weight at the Fermi level can be too high.", "These states are calculated without spin–orbit coupling, which would split Au 5d."], "structure": {"cell": {"a": 4.284, "c": 10.289}, "sites": [["Ca", "2a", 0, 0, 0], ["Ag", "2c", 0, 0.5, 0.25], ["Au", "2d", 0, 0.5, 0.75], ["Si", "4e", 0, 0, 0.3884]], "relaxed_in": "r²SCAN", "starting_structure": "a calculated one from the Open Quantum Materials Database"}, "values": {"filled_shells": {"Ag 4d": {"electrons_per_atom": 9.8, "centre_eV": -5.57, "lower_mark_eV": -6.8, "upper_mark_eV": -4.1}, "Au 5d": {"electrons_per_atom": 9.6, "centre_eV": -5.4, "lower_mark_eV": -6.8, "upper_mark_eV": -3.5}, "Si 3p": {"electrons_per_atom": 3.4, "centre_eV": -3.42, "lower_mark_eV": -7.1, "upper_mark_eV": -0.7}}, "states_at_the_fermi_level_per_eV_per_atom": 0.26, "mean_states_per_eV_per_atom_in_ranges_from_the_fermi_level": {"−1.5 to 0 eV": 0.4, "−0.3 to 0 eV": 0.27, "0 to 0.3 eV": 0.26, "0 to 1.5 eV": 0.21}, "shares_at_the_fermi_level_percent": {"Si 3p": 52, "Ca 3d": 17, "Au 5d": 8, "Ag 4d": 6, "the rest": 18}, "states_at_the_fermi_level_per_eV_per_atom_of_its_element": {"Ca 3d": 0.22, "Ag 4d": 0.071, "Au 5d": 0.098, "Si 3p": 0.33}}, "ground_state": {"method": "r²SCAN", "program": "our DFT code", "energy_above_hull_meV_per_atom": 30, "magnetic_order": "none"}, "notes_on_the_results": {"notes": ["Within 1.5 eV of the Fermi level the density of states, per eV and atom and averaged over about 0.1 eV, is highest (0.50) at −1.05 eV. It stays above half of that from −2.83 to +0.47 eV, which reaches beyond those 1.5 eV. Within 1.5 eV of the Fermi level it is lowest (0.15) at the upper end of that range."]}, "run_times": {"this_property": ["Our DFT code, r²SCAN single point with density of states, 2 runs (5 atoms, 9×9×9 k-mesh, 17×17×17 k-mesh for the density of states): 45 to 53 s each on 4 vCPUs (AMD EPYC).", "Of these, the runs added for the analysis of the shells (methods run: r²SCAN) used 3.0 vCPU-minutes.", "Of these, the runs added for the analysis of the Fermi level (methods run: r²SCAN) used 3.5 vCPU-minutes.", "A calculation may also rest on runs that weren't added for it."]}}